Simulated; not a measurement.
{"formula": "CsRbNaBi", "space_group": "P-3m1", "property": "band gap", "method": {"name": "HSE06, without phonons or spin–orbit coupling, but for the values that name the coupling", "program": "dft", "known_error": "In our tests on 56 compounds of Tl, Pb or Bi, HSE06 without spin–orbit coupling missed the measured gap by 0.5 eV on average, and was usually too wide."}, "notes": ["The change that spin–orbit coupling makes to the gap is from HSE06 made self-consistent with it.", "In our tests on 16 gaps under 4 eV, HSE06 with the coupling was 0.2 eV narrower than measured on average, and it can be 1 eV narrower in an ionic crystal."], "caution": "Some of these results are doubtful; see the notes after them.", "structure": {"cell": {"a": 5.822, "c": 12.124}, "sites": [["Cs", "2d", "1/3", "2/3", 0.0882], ["Rb", "2d", "1/3", "2/3", 0.4167], ["Na", "2c", 0, 0, 0.2646], ["Bi", "2d", "1/3", "2/3", 0.7404]], "relaxed_in": "r²SCAN+rVV10", "starting_structure": "a calculated one from the Open Quantum Materials Database"}, "values": {"band_gap_eV": 0.5, "gap_type": "direct", "valence_top_at": "Γ", "conduction_bottom_at": "Γ", "least_direct_gap_eV": 0.5, "band_gap_with_spin_orbit_eV": 0.0}, "ground_state": {"method": "r²SCAN+rVV10", "program": "dft", "energy_above_hull_meV_per_atom": 3, "band_gap_eV": 0.4, "band_gap_with_spin_orbit_eV": 0.0, "magnetic_order": "none"}, "notes_on_the_results": {"notes": ["With the coupling, any gap is under 0.05 eV."]}, "run_times": {"this_property": ["HSE06 single point with band energies, 3 runs (8 atoms): from 17 s (18 k-points, bands at 2 k-points) to 32 s (75 k-points, bands at 5 k-points) on 16 vCPUs (Intel Xeon), summing to 66 s.", "HSE06+SOC single point (8 atoms, 36 k-points): 1.8 min on 16 vCPUs (Intel Xeon).", "Together these used 46 vCPU-minutes."]}}